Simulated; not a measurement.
{"formula": "Mg2VWO6", "space_group": "P2_1/c", "property": "band gap", "method": {"name": "HSE06, without phonons or spin–orbit coupling", "program": "dft", "known_error": "In our tests on 44 magnetic insulators of 3d metals, HSE06 missed the measured gap, mostly an edge of absorption, by 0.7 eV on average, and was usually too wide."}, "notes": ["HSE06's band edges were sought on its k-mesh, at points where the ground state's bands lie at or near their edges, and where its own levels pointed to a narrower gap. So a place that symmetry doesn't fix is usually taken from those bands, and is only rough.", "Spin–orbit coupling, which is left out, may change this gap.", "An atomic sphere holds only a third to three quarters of a 4d or 5d ion's spin.", "Coordinates of k are in the reciprocal axes of the conventional cell.", "The remaining notes are on the crystal's structure and ground state.", "The gap in r²SCAN+U may be too narrow, but a U on Mo or W can also open a gap in a crystal that is really a metal.", "The magnetic orders were compared without spin–orbit coupling, which is strong on W, and can change which is lowest.", "r²SCAN+U can choose the wrong magnetic order, or give one to a crystal that really has none."], "caution": "Some of these results are doubtful; see the notes after them.", "structure": {"cell": {"a": 5.155, "b": 5.27, "c": 9.129, "beta": 124.25}, "sites": [["Mg", "4e", 0.2483, 0.0469, 0.7471], ["V", "2a", 0, 0, 0], ["W", "2d", 0.5, 0, 0.5], ["O", "4e", 0.1083, 0.1841, 0.4338], ["O", "4e", 0.2689, 0.6914, 0.4332], ["O", "4e", 0.3754, 0.0725, 0.2508]], "relaxed_in": "r²SCAN+U (U = 1 eV on V and 3 eV on W)", "starting_structure": "a calculated one from the Alexandria database"}, "values": {"band_gap_eV": 1.23, "gap_type": "indirect", "valence_top_at": "zone-boundary point k = (0, 0.5, 0)", "conduction_bottom_at": "Γ", "least_direct_gap_eV": 1.53, "least_direct_gap_at": "near k = (0.23, 0.26, −0.24)", "band_gap_with_spin_orbit_eV": null, "sizes_of_the_largest_moments_within_atomic_spheres_μB": {"V": 1.54, "W": 0.4}}, "ground_state": {"method": "r²SCAN+U", "program": "dft", "energy_above_hull_meV_per_atom": 94, "band_gap_eV": 1.16, "band_gap_with_spin_orbit_eV": 1.14, "magnetic_order": "antiferromagnetic"}, "notes_on_the_results": {"notes": ["HSE06 can hold up moments and open a false gap in a compound of a 4d or 5d metal that is really a metal, as many ruthenates and molybdates are.", "HSE06 with spin–orbit coupling isn't set up here for magnets. The change that the coupling makes in r²SCAN+U would leave a gap of 1.20 eV, but what it does to this partly filled shell there needn't hold in HSE06.", "The remaining notes are on the crystal's structure and ground state.", "Another structure of this formula, one from the Materials Project in space group R3, lies 17 meV per atom below the crystal.", "The lowest calculated mixture of competing phases rests on the fitted energy of W, with which that metal's compounds are usually off by 0.1 eV for each of its atoms, and seldom by over 0.3. Alloys and other metal-rich compounds of W are left out in r²SCAN+U, and one of them might lower the mixture."]}, "run_times": {"this_property": ["HSE06 single point with band energies, 2 runs (20 atoms, 36 k-points, spin-polarised): 69 s (bands at 12 k-points) and 75 s (bands at 13 k-points) on 16 vCPUs (AMD EPYC).", "PBEsol+U single point, 2 runs (20 atoms, 18 k-points, spin-polarised): 9 to 10 s each on 4 vCPUs (AMD EPYC).", "PBEsol+U search for the lowest filling of the orbitals (20 atoms, 18 k-points, spin-polarised, light settings): 60 s on 4 vCPUs (AMD EPYC).", "Together these used 44 vCPU-minutes."]}}